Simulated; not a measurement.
{"formula": "Na3LiPt2O6", "space_group": "C2/m", "property": "band gap", "method": {"name": "HSE06, without phonons or spin–orbit coupling, but for the values that name the coupling", "program": "dft", "known_error": "We have no test on such crystals, and in our tests on nine compounds of Pd, Pt or Ir without moments, none an oxide, fluoride or chloride, HSE06 missed the measured gap by 0.3 eV on average, either way."}, "notes": ["If this gap lies between the filled and the empty d levels of Pt, excitations within that shell can absorb light far below it.", "HSE06's band edges were sought on its k-mesh, at points where the ground state's bands lie at or near their edges, and where its own levels pointed to a narrower gap. So a place that symmetry doesn't fix is usually taken from those bands, and is only rough.", "The change that spin–orbit coupling makes to the gap is from HSE06 made self-consistent with it.", "Coordinates of k are in the reciprocal axes of the conventional cell."], "structure": {"cell": {"a": 5.346, "b": 9.259, "c": 5.479, "beta": 109}, "sites": [["Na", "2a", 0, 0, 0], ["Na", "4g", 0, 0.3397, 0], ["Li", "2d", 0, 0.5, 0.5], ["Pt", "4h", 0, 0.1668, 0.5], ["O", "4i", 0.2225, 0, 0.7034], ["O", "8j", 0.2413, 0.3267, 0.7042]], "relaxed_in": "r²SCAN", "starting_structure": "a calculated one from the Alexandria database"}, "values": {"band_gap_eV": 3.54, "gap_type": "indirect", "valence_top_at": "zone-boundary point k = (0, 1, 0)", "conduction_bottom_at": "near k = (0.24, 1, 0.33)", "least_direct_gap_eV": 3.78, "least_direct_gap_at": "near k = (0.13, 0.96, 0.3)", "band_gap_with_spin_orbit_eV": 3.52, "least_direct_gap_with_spin_orbit_eV": 3.67}, "ground_state": {"method": "r²SCAN", "program": "dft", "energy_above_hull_meV_per_atom": 0, "band_gap_eV": 2.24, "band_gap_with_spin_orbit_eV": 2.18, "magnetic_order": "none"}, "run_times": {"this_property": ["HSE06 single point with band energies, 2 runs (12 atoms): 5 s (3×3×3 k-mesh, bands at 3 k-points) and 19 s (84 k-points, bands at 6 k-points) on 16 vCPUs.", "HSE06+SOC single point with band energies (12 atoms, 3×3×3 k-mesh, bands at 3 k-points): 27 s on 16 vCPUs (AMD EPYC).", "Together these used 14 vCPU-minutes."]}}